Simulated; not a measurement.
{"formula": "CsTcHCl6", "space_group": "Cm", "property": "effective masses", "method": {"name": "r²SCAN+rVV10 without spin–orbit coupling or phonons, as the bare bands' conductivity masses, averaged over each edge's carriers at 300 K", "program": "The DFT code and BoltzTraP2 26.3.1"}, "notes": ["A carrier's mass is the harmonic mean over directions.", "The distance to the next band is the least at one k-point, among the states within 0.1 eV of the edge.", "The moments are held in their order, which a real crystal may have lost at 300 K. Another order, even of nearly the same energy, can halve or double a heavy mass.", "Values are capped at 50 mₑ. A heavier mass is only rough, and the interpolation's noise can make it far too light.", "The remaining notes are on the crystal's structure and ground state.", "Without a U, the gap in r²SCAN+rVV10 of a compound with moments on an open d shell can be several times too narrow.", "r²SCAN+rVV10 can choose the wrong magnetic order, or give one to a crystal that really has none."], "caution": "Some of these results are doubtful; see the notes after them.", "structure": {"cell": {"a": 11.498, "b": 7.235, "c": 6.109, "beta": 100.69}, "sites": [["Cs", "2a", 0, 0, 0], ["Tc", "2a", 0.4038, 0, 0.3344], ["H", "2a", 0.3895, 0, 0.8192], ["Cl", "2a", 0.2918, 0, 0.6398], ["Cl", "2a", 0.5104, 0, 0.0382], ["Cl", "4b", 0.0283, 0.2706, 0.5173], ["Cl", "4b", 0.2749, 0.2281, 0.1577]], "relaxed_in": "r²SCAN+rVV10", "starting_structure": "a calculated one from the Alexandria database"}, "values": {"electron_mass_mₑ": 25, "electron_masses_by_direction_mₑ": {"at 21° from [101]": 14, "along b": 27, "at 14° from [10−1]": "over 50"}, "electron_density_of_states_mass_mₑ": 9.4, "effective_density_of_conduction_states_at_300_K_per_cm3": 7.2e+20, "distance_to_the_next_conduction_band_of_its_spin_eV": 0.08, "hole_mass_mₑ": 6.3, "hole_masses_by_direction_mₑ": {"along b": 2.2, "at 4° from the normal to the ab plane": "over 50", "at 4° from a": "over 50"}, "hole_density_of_states_mass_mₑ": 9.6, "effective_density_of_valence_states_at_300_K_per_cm3": 7.4e+20, "distance_to_the_next_valence_band_of_its_spin_eV": 0.16}, "ground_state": {"method": "r²SCAN+rVV10", "program": "dft", "energy_above_hull_meV_per_atom": 49, "magnetic_order": "antiferromagnetic"}, "notes_on_the_results": {"notes": ["Electrons: 13.6 mₑ at 21° from [101], 27.3 along b and 130 at 14° from [10−1], with a harmonic mean of 25.4. Their density-of-states mass, with all bands and valleys, is 9.36 mₑ. At the edge's own wavevector, the next band of its spin lies 0.21 eV higher. Among the states within 0.1 eV of the edge, that vertical distance falls to about 0.08 eV.", "Holes: 2.21 mₑ along b, 57 at 4° from the normal to the ab plane and 470 at 4° from a, with a harmonic mean of 6.34. Their density-of-states mass, with all bands and valleys, is 9.57 mₑ. At the edge's own wavevector, the next band of its spin lies 0.29 eV lower. Among the states within 0.1 eV of the edge, that vertical distance falls to about 0.16 eV.", "The magnetic cell is twice as large as the crystal's primitive cell. That folds the bands, so the next band can be the same one, brought from another wavevector.", "The remaining notes are on the crystal's structure and ground state.", "The crystal's relaxation began in space group P1 with 9 atoms in the primitive cell, and ended within 0.03 Å of the higher symmetry of space group Cm."], "on_the_method": {"known_error": "We have no test on magnets or on bands as narrow as its electrons' and holes', whose masses depend strongly on the functional, and whose real carriers often hop as small polarons."}}, "run_times": {"this_property": ["r²SCAN+rVV10 single point with band energies, 4 runs (18 atoms, 75 k-points, spin-polarised): from 50 s (bands at 62 k-points) to 4.0 min (bands at 299 k-points) on 16 vCPUs (Intel Xeon), summing to 10 min.", "BoltzTraP2, band interpolation and Boltzmann transport (18 atoms, 14 bands, 321 irreducible k-points): 5 s on 4 vCPUs (Intel Xeon).", "Together these used 2.7 vCPU-hours."]}}